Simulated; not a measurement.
{"formula": "KOsTeO6", "space_group": "P312", "property": "effective masses", "method": {"name": "r²SCAN without spin–orbit coupling or phonons, as the bare bands' conductivity masses, averaged over each edge's carriers at 300 K", "program": "The DFT code and BoltzTraP2 26.3.1", "known_error": "We have no test on magnets or on bands as narrow as its holes', whose masses depend strongly on the functional, and whose real carriers often hop as small polarons."}, "notes": ["A carrier's mass is the harmonic mean over directions.", "The distance to the next band is the least at one k-point, among the states within 0.1 eV of the edge.", "The masses are averaged over magnetic domains.", "Spin–orbit coupling on its heavy atoms can change the masses markedly.", "The moments are held in their order, which a real crystal may have lost at 300 K. Another order, even of nearly the same energy, can halve or double a heavy mass.", "Values are capped at 50 mₑ. A heavier mass is only rough, and the interpolation's noise can make it far too light.", "The remaining notes are on the crystal's structure and ground state.", "The magnetic orders were compared without spin–orbit coupling, which is strong on Os, and can change which is lowest.", "r²SCAN can choose the wrong magnetic order, or give one to a crystal that really has none."], "caution": "Some of these results are doubtful; see the notes after them.", "structure": {"cell": {"a": 5.223, "c": 5.964}, "sites": [["K", "1a", 0, 0, 0], ["Os", "1d", "1/3", "2/3", 0.5], ["Te", "1f", "2/3", "1/3", 0.5], ["O", "6l", -0.0014, 0.3759, 0.6796]], "relaxed_in": "r²SCAN", "starting_structure": "a calculated one from the Alexandria database"}, "values": {"electron_mass_mₑ": 1.8, "electron_masses_by_direction_mₑ": {"in the ab plane": 1.2, "along c": "over 50"}, "electron_density_of_states_mass_mₑ": 4.5, "effective_density_of_conduction_states_at_300_K_per_cm3": 2.4e+20, "distance_to_the_next_conduction_band_of_its_spin_eV": 0.54, "hole_mass_mₑ": 4.6, "hole_masses_by_direction_mₑ": {"in the ab plane": 3.1, "along c": "over 50"}, "hole_density_of_states_mass_mₑ": 7.2, "effective_density_of_valence_states_at_300_K_per_cm3": 4.9e+20, "distance_to_the_next_valence_band_of_its_spin_eV": 0.11}, "ground_state": {"method": "r²SCAN", "program": "dft", "energy_above_hull_meV_per_atom": 3, "magnetic_order": "antiferromagnetic"}, "notes_on_the_results": {"notes": ["Electrons: 1.22 mₑ in the ab plane and 2000 along c, with a harmonic mean of 1.84. Their density-of-states mass, with all bands and valleys, is 4.46 mₑ. At the edge's own wavevector, the next band of its spin lies 0.68 eV higher. Among the states within 0.1 eV of the edge, that vertical distance falls to about 0.54 eV.", "Holes: 3.12 mₑ in the ab plane and 200 along c, with a harmonic mean of 4.64. Their density-of-states mass, with all bands and valleys, is 7.25 mₑ. At the edge's own wavevector, the next band of its spin lies 0.25 eV lower. Among the states within 0.1 eV of the edge, that vertical distance falls to about 0.11 eV.", "The gap of these bands, 0.84 eV, is well under HSE06's, 2.08, so their edges may be other states than the real ones, or have other shapes.", "The magnetic cell is twice as large as the crystal's primitive cell. That folds the bands, so the next band can be the same one, brought from another wavevector.", "The remaining notes are on the crystal's structure and ground state.", "A non-collinear magnetic order, of which none was calculated, is likely to be lower.", "Without a U, the gap in r²SCAN of a compound with moments on an open d shell can be several times too narrow."]}, "run_times": {"this_property": ["r²SCAN single point with band energies, 6 runs (18 atoms, 147 k-points, spin-polarised): from 20 s (bands at 1 k-point) to 3.0 min (bands at 297 k-points) on 16 vCPUs (Intel Xeon), summing to 10 min.", "BoltzTraP2, band interpolation and Boltzmann transport (18 atoms, 8 bands, 575 irreducible k-points): 6 s on 4 vCPUs (Intel Xeon).", "Together these used 2.7 vCPU-hours."]}}